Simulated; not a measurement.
{"formula": "La3Rh2Ga4", "space_group": "C2/m", "property": "electric field gradients and quadrupole couplings", "method": {"name": "r²SCAN", "program": "dft", "known_error": "In our tests on 74 crystals, 83 quadrupole couplings of various elements lay typically 10% from the measured ones, and within 25% four times in five, though small ones can be far off."}, "notes": ["The gradients are for atoms at rest. Vzz is the tensor's principal value of largest size. A coupling is the size of eQVzz/h, for the isotope's tabulated quadrupole moment Q (Stone, IAEA, INDC(NDS)-0833, 2021). A site's number counts its element's sites in the structure's order."], "caution": "Some of these results are doubtful; see the notes after them.", "values": {"sites": {"La1": {"Vzz_1e21_V_per_m2": 9.61, "asymmetry": 0.45, "isotope": "139La", "quadrupole_coupling_size_MHz": 47.9, "highest_NQR_line_MHz": 10.0}, "La2": {"Vzz_1e21_V_per_m2": 4.04, "asymmetry": 0.25, "isotope": "139La", "quadrupole_coupling_size_MHz": 20.1, "highest_NQR_line_MHz": 4.28}, "Rh": {"Vzz_1e21_V_per_m2": 4.86, "asymmetry": 0.68}, "Ga1": {"Vzz_1e21_V_per_m2": 6.81, "asymmetry": 0.91, "Vzz_axis": "at 74° to its shortest bond (to Rh)", "isotope": "69Ga", "quadrupole_coupling_size_MHz": 28.2, "highest_NQR_line_MHz": 15.9}, "Ga2": {"Vzz_1e21_V_per_m2": 5.01, "asymmetry": 0.98, "isotope": "69Ga", "quadrupole_coupling_size_MHz": 20.7, "highest_NQR_line_MHz": 11.9}}}, "structure": {"cell": {"a": 10.696, "b": 4.578, "c": 8.422, "beta": 102.31}, "sites": [["La", "2a", 0, 0, 0], ["La", "4i", 0.3879, 0, 0.3002], ["Rh", "4i", 0.3102, 0, 0.6283], ["Ga", "4i", 0.1077, 0, 0.4108], ["Ga", "4i", 0.2827, 0, 0.9163]], "relaxed_in": "r²SCAN", "starting_structure": "a calculated one from the Alexandria database"}, "ground_state": {"method": "r²SCAN", "program": "dft", "energy_above_hull_meV_per_atom": 72, "magnetic_order": "none"}, "notes_on_the_results": {"notes": ["By Löwdin's projections, Ga1's p orbital along the axis of Vzz holds 0.68 electrons, and the two across it 0.75 each on average; Ga2's p orbital along the axis of Vzz holds 0.67 electrons, and the two across it 0.79 each on average. These counts move charge from anions to cations, so they compare only between sites with like neighbours, and to about 0.03 electron. In our tests an imbalance of under 0.2 electron followed the gradient poorly.", "At La1, La2 and Rh, a coarser mesh of k-points may change the gradient by up to a quarter, or by 0.04 × 10²¹ V/m² where it is small.", "Where the asymmetry is near 1, Vzz's sign and axis say little."]}, "run_times": {"this_property": ["r²SCAN single point with electric field gradients, 2 runs (9 atoms): 11 s (960 k-points) and 67 s (1,920 k-points) on 16 vCPUs.", "r²SCAN single point (9 atoms, 480 k-points): 35 s on 16 vCPUs (Intel Xeon).", "Together these used 30 vCPU-minutes."]}}